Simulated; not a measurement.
{"formula": "TlPbAs3S6", "space_group": "Fdd2", "property": "band gap", "method": {"name": "HSE06, without phonons or spin–orbit coupling, but for the values that name the coupling", "program": "dft", "known_error": "In our tests on 56 compounds of Tl, Pb or Bi, HSE06 without spin–orbit coupling missed the measured gap by 0.5 eV on average, and was usually too wide."}, "notes": ["HSE06's band edges were sought on its k-mesh, at points where the ground state's bands lie at or near their edges, and where its own levels pointed to a narrower gap. So a place that symmetry doesn't fix is usually taken from those bands, and is only rough.", "The change that spin–orbit coupling makes to the gap is from HSE06 made self-consistent with it.", "HSE06's band edges weren't searched for again with the coupling, so its gap with that may really be narrower.", "In our tests on 16 gaps under 4 eV, HSE06 with the coupling was 0.2 eV narrower than measured on average, and it can be 1 eV narrower in an ionic crystal.", "Coordinates of k are in the reciprocal axes of the conventional cell."], "caution": "The crystal's structure or ground state is in some doubt; see the notes after the results.", "structure": {"cell": {"a": 15.639, "b": 48.373, "c": 5.969}, "sites": [["Tl", "16b", 0.0439, 0.2173, 0], ["Pb", "16b", 0.0215, 0.1224, 0.063], ["As", "16b", 0.0113, 0.0333, 0.1688], ["As", "16b", 0.0504, 0.1671, 0.5677], ["As", "16b", 0.0957, 0.0756, 0.6033], ["S", "16b", 0.0019, 0.4595, 0.041], ["S", "16b", 0.0307, 0.3706, 0.0077], ["S", "16b", 0.0445, 0.2974, 0.9732], ["S", "16b", 0.1051, 0.4955, 0.6641], ["S", "16b", 0.1095, 0.3316, 0.5018], ["S", "16b", 0.1166, 0.4181, 0.5122]], "relaxed_in": "r²SCAN", "starting_structure": "a measured one from the Crystallography Open Database"}, "values": {"band_gap_eV": 2.44, "gap_type": "indirect, but nearly direct", "valence_top_at": "zone-boundary point k = (0.5, 0.5, 0.5)", "conduction_bottom_at": "near k = (0.89, 1, 0.43)", "least_direct_gap_eV": 2.46, "least_direct_gap_at": "zone-boundary point k = (0.5, 0.5, 0.5)", "band_gap_with_spin_orbit_eV": 2.21, "gap_type_with_spin_orbit": "direct, or nearly so", "least_direct_gap_with_spin_orbit_eV": 2.21}, "ground_state": {"method": "r²SCAN", "program": "dft", "energy_above_hull_meV_per_atom": 0, "band_gap_eV": 1.98, "band_gap_with_spin_orbit_eV": 1.79, "magnetic_order": "none"}, "notes_on_the_results": {"notes": ["At their nearest, the two edges' k-points lie 0.18 Å⁻¹ apart.", "The remaining notes are on the crystal's structure and ground state.", "Its volume ends 5% larger than in the measured structure from which it began, which is beyond the usual error.", "The ground state's band edges weren't searched for again with spin–orbit coupling, so its gap with that may be too wide."]}, "run_times": {"this_property": ["HSE06 single point with band energies, 2 runs (44 atoms, 9 k-points): 68 s (bands at 3 k-points) and 84 s (bands at 6 k-points) on 32 vCPUs (AMD EPYC).", "HSE06+SOC single point with band energies (44 atoms, 9 k-points, bands at 3 k-points): 19 min on 32 vCPUs (Intel Xeon).", "Together these used 12 vCPU-hours."]}}